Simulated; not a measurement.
{"formula": "ZnIn2Sn", "space_group": "P4/mmm", "property": "electric field gradients and quadrupole couplings", "method": {"name": "r²SCAN", "program": "dft", "known_error": "In our tests on 74 crystals, 83 quadrupole couplings of various elements lay typically 10% from the measured ones, and within 25% four times in five, though small ones can be far off."}, "notes": ["The gradients are for atoms at rest. Vzz is the tensor's principal value of largest size. A coupling is the size of eQVzz/h, for the isotope's tabulated quadrupole moment Q (Stone, IAEA, INDC(NDS)-0833, 2021).", "Spin–orbit coupling is left out, which can move the gradients at and beside In and Sn. In our tests it moved some heavy elements' by next to nothing, and Bi's in Bi₂Se₃ by over half.", "The remaining notes are on the crystal's structure and ground state.", "r²SCAN puts grey tin, the reference for Sn, about 0.1 eV per atom too far below white tin, the metal (against the real difference in Mehl et al., arXiv:2010.07168). So a metal's formation energy can be about 0.1 eV too high for each Sn atom, as our fit to measured intermetallics also finds, with a wide scatter. That changes its energy above the hull only where elemental Sn is a competing phase."], "caution": "Some of these results are doubtful; see the notes after them.", "structure": {"cell": {"a": 4.322, "c": 5.105}, "sites": [["Zn", "1a", 0, 0, 0], ["In", "2e", 0, 0.5, 0.5], ["Sn", "1c", 0.5, 0.5, 0]], "relaxed_in": "r²SCAN", "starting_structure": "a calculated one from the Alexandria database"}, "values": {"sites": {"Zn": {"Vzz_1e21_V_per_m2": 2.41, "asymmetry": 0.0, "isotope": "67Zn", "quadrupole_coupling_size_MHz": 7.1, "highest_NQR_line_MHz": 2.13}, "In": {"Vzz_1e21_V_per_m2": 6.76, "asymmetry": 0.15, "Vzz_axis": "along c", "isotope": "115In", "quadrupole_coupling_size_MHz": 126, "highest_NQR_line_MHz": 21.0}, "Sn": {"Vzz_1e21_V_per_m2": 5.13, "asymmetry": 0.0}}}, "ground_state": {"method": "r²SCAN", "program": "dft", "energy_above_hull_meV_per_atom": 162, "magnetic_order": "none"}, "notes_on_the_results": {"notes": ["By Löwdin's projections, In's p orbital along the axis of Vzz holds 0.64 electrons, and the two across it 0.66 each on average. These counts move charge from anions to cations, so they compare only between sites with like neighbours, and to about 0.03 electron. In our tests an imbalance of under 0.2 electron followed the gradient poorly.", "At Zn and Sn, a coarser mesh of k-points may change the gradient by up to a quarter, or by 0.04 × 10²¹ V/m² where it is small."]}, "run_times": {"this_property": ["r²SCAN single point with electric field gradients (4 atoms, 10,140 k-points): 19 s on 16 vCPUs (Intel Xeon).", "r²SCAN single point with electric field gradients (4 atoms, 4,096 k-points): 13 s on 4 vCPUs (AMD EPYC).", "r²SCAN single point (4 atoms, 2,178 k-points): 22 s on 4 vCPUs (Intel Xeon).", "Together these used 7.4 vCPU-minutes."]}}